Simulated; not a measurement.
{"property": "binding of a point defect to a dislocation", "host": "Ge", "host_structure": "diamond-cubic", "dislocation": "90° Shockley partial", "burgers_vector": "1/6⟨112⟩, 2.32 Å long", "line": "⟨110⟩", "glide_plane": "{111}", "form": "glide set, with the single-period reconstruction, which in r²SCAN lies 0.05 eV/Å above the lowest form found", "defect": "Cr in place of Ge", "series": ["Substitutes for Ge, and its vacancy, at the 90° Shockley partial (single period) in Ge, by defect", "Cr in place of Ge at the dislocations of Ge, by dislocation", "Substitutional Cr at the 90° Shockley partial (single period) in diamond-cubic elements, by host"], "definition": "The defect's energy in the perfect crystal less that at its best place found at the core, each over the same cell without it, so that a positive value means attraction. The defect is defined by the atoms added and removed, and may take any shape. The main value has the Fermi level at the middle of each method's own gap, and on each side the charge that HSE06 makes stable there, among those found. The cores' own bands keep their filling.", "cell": "A periodic cell of 576 atoms, 16.1 Å long along the line, has two straight dislocations of opposite sign, joined by a ribbon of intrinsic stacking fault. Each lies 20 Å from the nearest other, and the cell was strained to cancel its mean stress, except along the line. One dislocation takes the defect.", "method": "Plane-wave PAW DFT in our DFT code, at 0 K, with no vibrations or spin–orbit coupling. Every run has a cutoff of 330 eV (the middle of its fade, and below the program's default for many elements), with our DFT code's larger frozen core for Ge, and Gaussian smearing of 0.01 eV. r²SCAN relaxed the structures, at its own lattice. The values in HSE06 and a dielectric-dependent r²SCAN hybrid (5.6% exact exchange, which is 1/ε∞ in r²SCAN) are single points on those. Each supercell's energy follows our DFT code's search for lower electronic states, magnetic ones included. The reference is a perfect supercell of 576 atoms with the same length along the line. Forces are under 0.02 eV/Å, at the k-point (¼, ¼, ¼). Charged cells have Kumagai and Oba's correction, with r²SCAN's static permittivity (a mean of 17.7), and the two cells are aligned by the potential at the atoms farthest from the cores. A charge counts only where our own test finds its carriers bound to the defect, and not spread through the cell or along a core. A carrier that only a hybrid's own relaxation would trap is missed.", "search": "At the core the learned potential PET-OMat made 66 relaxations, from unlike sites and from random leaps. At each charge of the main search another learned potential relaxed 46 starts. DFT relaxed 14 structures: the lowest of those and some sites picked for their strain or bonding, and at other charges its own lowest. The perfect crystal was searched likewise, with 8 in DFT.", "known_errors": "This kind of calculation missed its small check against measurements. In Si, r²SCAN binds neutral O 44% and neutral B 90% more strongly than measured, and neutral Au 53% more weakly, though measurements average over sites. A weaker check of sites, mostly against images of nitride alloys, passed with 9 of 10: in eight cases in GaN, AlN and diamond (four from one experiment) r²SCAN puts the solute on the observed side of the core, as its size alone would, and in GaN it picks the dislocation that gathers more Al, but not the one that gathers more Mg. Binding energies in other hosts, and the charge levels, are unchecked. In 15 repeats, a cell with 1.8 times the atoms changed r²SCAN's binding by 0.025 eV (3%) on average, and by up to 0.08 eV (20%) for a charged dopant in GaAs. In 5, a longer line changed it by 0.016 eV (1%) on average. In 29 random cases, two searches from different seeds, one twice as wide and neither with exchanges of atoms, gave main values within 0.05 eV in 25. For a vacancy and an interstitial in SiC they differed by 0.6 and 0.7 eV (19 and 66%). In 6 cases the energy at some charge differed by over 0.1 eV, so the other charges and the levels are less sure. On 67 bindings in 14 semiconductors, r²SCAN in VASP differed by 0.024 eV (2%) on average, and at most by 0.18 eV (43%), for Cu in InP. That leaves out five in which VASP ended in another spin state, and those in which it gave no value. In 58 tests of r²SCAN, PBEsol and RPBE on small cells, these settings gave forces within 0.5% of those at 600 eV with the default cores.", "doubts": ["Some of these results are doubtful; see the notes after them."], "charge": {"at_the_core": -1, "in_the_perfect_crystal": -1}, "binding_energy_eV": {"r²SCAN": 1.24, "HSE06": 1.38, "dielectric-dependent r²SCAN hybrid": 1.27}, "agreement": "All find attraction. They span 0.14 eV, or 11% of their mean size.", "by_charge": {"+2": {"r²SCAN at the core": "not calculated", "r²SCAN in the perfect crystal": "leaves holes in a band"}, "0": {"r²SCAN at the core": "4 Ge at 2.40–2.44 Å, 2.0 μB, and metastable, as freeing carriers to a band gains 1.01 eV", "r²SCAN in the perfect crystal": "4 Ge at 2.45 Å, 2.0 μB"}, "−1": {"r²SCAN at the core": "5 Ge at 2.48–3.02 Å, 3.0 μB", "r²SCAN in the perfect crystal": "4 Ge at 2.43–2.46 Å, 3.0 μB", "binding_eV": {"r²SCAN": 1.24, "HSE06": 1.38}}, "−2": {"r²SCAN at the core": "leaves electrons in a band", "r²SCAN in the perfect crystal": "4 Ge at 2.43–2.44 Å, 4.0 μB, and metastable, as freeing carriers to a band gains 0.29 eV"}}, "charge_levels": {"about": "Transitions between the charges that count, in eV above the perfect crystal's valence edge, so with no shallow, hydrogen-like ones. HSE06 has only the charges that r²SCAN makes stable, or nearly so, in or near its gap, at the core or in the crystal. The core's are given only within the window in which the clean core stays neutral, as judged by the clean array's bands and by opening a bond to trap two carriers.", "r²SCAN": {"crystal's_gap": 0.34, "in_the_perfect_crystal": {"0/−1": 0.32}, "window": [0.02, 0.25], "at_the_core": "none found", "binding_eV_with_the_Fermi_level_at_the_window's_ends": [0.94, 1.17]}, "HSE06": {"crystal's_gap": 0.77, "in_the_perfect_crystal": {"0/−1": 0.36, "−1/−2": 0.74}, "window": [0.04, 0.61], "at_the_core": "none found", "binding_eV_with_the_Fermi_level_at_the_window's_ends": [1.06, 1.38]}}, "by_place": {"about": "r²SCAN's binding at each unlike place that it relaxed, with the charge 0 there and in the perfect crystal. It leaves out 5 where the defect didn't hold that charge or the other dislocation changed, which may be lower.", "columns": ["x from the core's middle (Å)", "y", "the clean site's volume (% over the crystal's)", "nearest atoms", "binding (eV)"], "rows": [[10.1, 9.4, 0.1, "4 Ge at 2.45–2.46 Å", 0.02, "between the dislocations"], [-0.4, -3.9, -6.1, "4 Ge at 2.40–2.44 Å", -0.09]]}, "structures_in_r²SCAN": {"about": "Of the main states. Atoms are given in Å from the guest, with z along the line, and at the core y normal to {111}. The crystal's nearest neighbours are 2.46 Å apart. A Löwdin charge depends on its basis, and suits only a comparison of the two places.", "clean_core": {"period_ang": 4.02, "in_8.03_ang_of_line": {"rings_of_3_4_5_or_7_atoms": {"5": 2, "7": 6}, "atoms_without_their_four_usual_neighbours": {}}, "shortest_and_longest_bonds_ang": {"Ge–Ge": [2.4, 2.56]}, "least_and_greatest_bond_angle_deg": [96, 134]}, "at_the_core": {"ang_from_the_core's_middle": 0.8, "side": "the extra half-plane's (compressed)", "clean_site's_Voronoi_volume_percent_over_the_crystal's": 0.8, "clean_site's_neighbours": {"Ge": 4}, "electron's_potential_energy_at_the_clean_site_over_the_far_atoms'_eV": 0.04, "nearest_atoms": "5 Ge at 2.48–3.02 Å", "ang_off_its_site": 0.56, "host_atoms_that_moved_over_0.3_bonds": 0, "Lowdin_charge_e": 0.8, "moment_added_to_the_cell_muB": 3.0, "guest's_Hirshfeld_moment_muB": 3.38, "charge_correction_eV": 0.04, "atoms": ["Cr 0.00 0.00 0.00", "Ge -1.24 0.64 -2.04", "Ge -1.62 0.68 1.79", "Ge 1.94 -0.18 -1.59", "Ge -0.84 -2.38 0.15", "Ge 2.88 0.73 0.53", "Ge 1.82 -0.21 2.67", "Ge -0.54 -0.22 3.75", "Ge -1.08 3.15 -1.86", "Ge 0.17 -3.40 -1.83", "Ge 2.43 -2.57 -1.73", "Ge -1.17 3.14 2.16", "Ge 0.15 -3.49 2.11", "Ge 2.58 3.20 0.31", "Ge 2.37 -2.59 2.33", "Ge -3.75 0.01 -1.98", "Ge -0.40 -0.19 -4.27"]}, "in_the_perfect_crystal": {"nearest_atoms": "4 Ge at 2.43–2.46 Å", "ang_off_its_site": 0.15, "host_atoms_that_moved_over_0.3_bonds": 0, "Lowdin_charge_e": 0.81, "moment_added_to_the_cell_muB": 3.0, "guest's_Hirshfeld_moment_muB": 3.24, "charge_correction_eV": 0.04, "atoms": ["Cr 0.00 0.00 0.00", "Ge 1.35 -0.69 1.91", "Ge -2.32 -0.70 -0.22", "Ge 1.18 -0.70 -2.04", "Ge 0.08 2.45 -0.11", "Ge -3.42 0.07 1.84", "Ge 1.25 -3.15 1.91", "Ge 0.11 0.07 3.89", "Ge -2.28 -3.16 -0.13", "Ge -1.08 3.35 1.87", "Ge 1.22 -3.16 -2.11", "Ge -1.09 3.34 -2.09", "Ge 3.51 0.07 -2.10", "Ge 0.07 0.07 -4.09", "Ge 2.36 3.35 -0.10", "Ge -3.51 0.08 -2.17", "Ge 3.63 0.08 1.97"]}}, "notes_on_the_results": {"doubts": ["With the guest replaced by Ge again, the dislocation relaxed up to 0.39 eV below the clean cell in r²SCAN. In every method such a fall is taken off the binding of each state whose core has changed in that way, which the main one's hasn't. A state that is only about halfway there is unsure by the whole fall, and a level includes any difference between its two charges' falls.", "Our DFT code warned of gap_may_close in HSE06 and the dielectric-dependent r²SCAN hybrid."]}, "run_times": ["r²SCAN relaxation of the host alone in the dipole's cell, with a search for lower electronic states, in our DFT code (576 atoms): 386 s on 32 vCPUs (AMD EPYC).", "a search of a defect's sites and shapes, with the learned potential PET-OMat, 2 runs (576 atoms): 131 to 387 s each on 16 vCPUs (AMD EPYC, Intel Xeon).", "r²SCAN relaxation of the defect in the dipole's cell, with a search for lower electronic states, in our DFT code, 14 runs (576 atoms): 50 to 60 s each on one H100.", "relaxations with a learned potential, and not DFT, 8 runs (576 atoms): 4 to 14 s each on one shared H100.", "r²SCAN relaxation of the host after the guest has left, in the dipole's cell, with a search for lower electronic states, in our DFT code, 2 runs (576 atoms): 32 to 33 s each on one H100.", "HSE06 single point of the defect in the dipole's cell, with a search for lower electronic states, in our DFT code (576 atoms): 220 s on one H100.", "HSE06 single point of the host alone in the dipole's cell, with a search for lower electronic states, in our DFT code (576 atoms): 48 s on one H200.", "r²SCAN relaxation of carriers that the clean core traps, in the dipole's cell, with a search for lower electronic states, in our DFT code, 2 runs (576 atoms): 402 to 1,248 s each on 32 vCPUs (AMD EPYC).", "dielectric-dependent r²SCAN hybrid single point of the defect in the dipole's cell, with a search for lower electronic states, in our DFT code (576 atoms): 83 s on one H100.", "dielectric-dependent r²SCAN hybrid single point of the host alone in the dipole's cell, with a search for lower electronic states, in our DFT code (576 atoms): 57 s on one H200.", "r²SCAN relaxation of the host alone in the perfect supercell, with a search for lower electronic states, in our DFT code (576 atoms): 359 s on 32 vCPUs (AMD EPYC).", "r²SCAN relaxation of the defect in the perfect supercell, with a search for lower electronic states, in our DFT code, 8 runs (576 atoms): 48 to 122 s each on one H100.", "HSE06 single point of the defect in the perfect supercell, with a search for lower electronic states, in our DFT code, 3 runs (576 atoms): 69 to 145 s each on one H100.", "HSE06 single point of the host alone in the perfect supercell, with a search for lower electronic states, in our DFT code (576 atoms): 46 s on one H200.", "dielectric-dependent r²SCAN hybrid single point of the defect in the perfect supercell, with a search for lower electronic states, in our DFT code (576 atoms): 78 s on one H100.", "dielectric-dependent r²SCAN hybrid single point of the host alone in the perfect supercell, with a search for lower electronic states, in our DFT code (576 atoms): 62 s on one H200."]}